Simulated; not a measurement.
{"formula": "NaMn3V4O12", "space_group": "C2/m", "property": "relaxed structure and formation energy", "method": {"name": "r²SCAN+U (U = 1.7 eV on Mn and 1 eV on V)", "program": "dft", "known_error": "On oxides and halides with a U in our tests, it missed measured formation enthalpies by 0.03 eV per atom and volumes by 1% on average. Its competing phases and elements may have used any of our builds. Put on one zero, their energies agreed within 0.13 meV per atom in nine of ten, but about one magnetic run in fifty ended in another state."}, "notes": ["A learned potential took the relaxation's first steps, and DFT finished it. No distortion of lower symmetry was looked for, except any that an order of spins or orbitals brings, so the crystal may be unstable against one.", "The hull is built from a list of measured and predicted phases of these elements, in the same method. Most of those were relaxed by a learned potential and then loosely by DFT, which in a few left the potential's cell as it was.", "The energies of the metals with a U, and of O₂, F₂ and Cl₂, each have a shift that is fitted to measured formation enthalpies.", "A label such as Mn1 counts that element's sites, in the structure's order.", "The crystal's structure is within 0.1 Å of space group Im-3.", "The formation energy is relative to bcc Na, Mn's fitted energy, V's fitted energy and O₂'s fitted energy.", "The relaxed crystal is itself among the listed phases, one from the Materials Project.", "r²SCAN+U can choose the wrong magnetic order, or give one to a crystal that really has none.", "With a U, an order of the d orbitals can distort a crystal far more than it really does."], "caution": "Some of these results are doubtful; see the notes after them.", "values": {"formation_energy_eV_per_atom": -2.329, "energy_above_hull_meV_per_atom": 40, "band_gap_eV": 0.0, "states_at_fermi_level_per_eV_per_atom": 0.1, "unenhanced_sommerfeld_coefficient_mJ_per_K2_per_mol_of_atoms": 0.24, "density_g_per_cm3": 4.87, "volume_Å3_per_atom": 9.95, "magnetic_order": "ferromagnetic", "kind_of_order_is_decided_in_this_method": false, "net_moment_μB_per_formula_unit": 18.0, "dimensions_of_bonding": 3, "is_polar": false, "nearest_neighbours_Å": {"V–O": 1.9, "Mn–O": 1.93, "Na–O": 2.64}, "neighbours": {"Na": "12 O (8 at 2.64, 2 at 2.65 and 2 at 2.69 Å) [NaO₁₂ icosahedron]", "Mn1, Mn2 and Mn3": "8 O (4 at 1.93 to 1.97 and 4 at 2.68 to 2.73 Å) [MnO₄ square; 4 more O at 3.24 to 3.27 Å]", "V1 and V2": "6 O at 1.90 to 1.99 Å [VO₆ octahedron]", "O1, O2, O3 and O4": "2 Mn (1 at 1.93 to 1.97 and 1 at 2.68 to 2.73 Å), 2 V at 1.90 to 1.99 Å and 1 Na at 2.64 to 2.69 Å"}, "shortest_distances_of_other_pairs_Å": {"Na–V": 3.18, "Mn–V": 3.18, "Na–Mn": 3.66, "Mn–Mn": 3.66, "V–V": 3.66}, "lowest_mixture_of_other_formulas": [{"formula": "NaMn4V3O12", "space_group": "I-42d", "share_of_atoms": 0.679, "formation_energy_eV_per_atom": -2.323, "structure_is_by_analogy": true}, {"formula": "V3O5", "space_group": "P-1", "share_of_atoms": 0.114, "formation_energy_eV_per_atom": -2.519, "structure_is_from": "the Materials Project"}, {"formula": "Na3V5O12", "space_group": "Ia-3d", "share_of_atoms": 0.107, "formation_energy_eV_per_atom": -2.457, "structure_is_from": "Alexandria"}, {"formula": "MnV2O4", "space_group": "I4_1/a", "share_of_atoms": 0.1, "formation_energy_eV_per_atom": -2.418, "structure_is_from": "the Materials Project"}], "energy_above_that_mixture_meV_per_atom": 40}, "structure": {"cell": {"a": 10.368, "b": 7.376, "c": 7.32, "beta": 134.67}, "sites": [["Na", "2a", 0, 0, 0], ["Mn", "2b", 0, 0.5, 0], ["Mn", "2c", 0, 0, 0.5], ["Mn", "2d", 0, 0.5, 0.5], ["V", "4e", 0.25, 0.25, 0], ["V", "4f", 0.25, 0.25, 0.5], ["O", "4i", 0.3107, 0, 0.1288], ["O", "4i", 0.3131, 0, 0.5005], ["O", "8j", 0.0042, 0.1841, 0.313], ["O", "8j", 0.1847, 0.3065, 0.1789]], "relaxed_in": "r²SCAN+U (U = 1.7 eV on Mn and 1 eV on V)", "before_relaxation": {"source": "a calculated one from the Materials Project", "space_group": "Im-3", "cell": {"a": 7.486}, "sites": [["Na", "2a", 0, 0, 0], ["Mn", "6b", 0, 0.5, 0.5], ["V", "8c", 0.25, 0.25, 0.25], ["O", "24g", 0, 0.1858, 0.307]]}}, "notes_on_the_results": {"notes": ["The states at the Fermi level are averaged over about 0.1 eV. Its bands overlap so little that this average may be what gives it most of them, so they and the Sommerfeld coefficient are only rough.", "The crystal's relaxation began in space group Im-3 with 20 atoms in the primitive cell, and didn't keep that symmetry.", "Through its 12 O, Na shares faces with 8 V, edges with 6 Mn, and corners with 12 Mn. Through its 8 O, each Mn shares edges with 2 Na, 4 Mn and 8 V, and corners with 4 Na. Through its 6 O, each V shares faces with 2 Na, edges with 6 Mn, and corners with 6 V (V–O–V 140 to 142°).", "No other structure of this formula was found to lie lower.", "Occupations of the d shells' natural orbitals, out of 1 for each spin, with U = 1.7 eV on Mn and 1 eV on V: Mn1, majority 1.00 × 2, 0.99, 0.98, 0.69 and minority 0.20, 0.08, 0.07, 0.05, 0.04; Mn2, majority 1.00 × 2, 0.99, 0.98, 0.63 and minority 0.22, 0.08 × 2, 0.05, 0.04; Mn3, majority 1.00 × 2, 0.99, 0.98, 0.59 and minority 0.23, 0.09, 0.08, 0.05 × 2; V1, majority 0.91, 0.53, 0.33, 0.30, 0.27 and minority 0.27, 0.25, 0.15, 0.12, 0.10. Other sites are left out.", "The electrons with a U may settle in several states, and this is the lowest that a search found in this cell. The orbitals with a U have less symmetry than the starting structure, and the atoms were free to follow.", "It has no gap, as the valence and conduction bands overlap, by at least 0.20 eV.", "The crystal comes out as a metal with its U, which suits insulators: a U favours moments, and an order of charges or orbitals that would open a gap can be missed."]}, "run_times": {"relaxation_and_ground_state": ["r²SCAN+U single point (20 atoms, 4×4×4 k-mesh, spin-polarised): 25 s on 4 vCPUs (AMD EPYC).", "r²SCAN+U search for the lowest filling of the orbitals, 3 runs (20 atoms, spin-polarised, light settings): from 16 s to 6.1 min (both of those: 16 k-points) on 4 vCPUs (AMD EPYC), summing to 11 min.", "r²SCAN+U single point, 7 runs (20 atoms, spin-polarised): from 10 s (3×3×3 k-mesh, light settings) to 36 s (4×4×4 k-mesh) on 4 vCPUs (AMD EPYC), summing to 2.6 min.", "r²SCAN+U single point, 43 runs (spin-polarised): from 9 s (20 atoms, 100 k-points, light settings) to 2.2 min (40 atoms, 240 k-points) on 16 vCPUs (AMD EPYC), summing to 20 min.", "r²SCAN+U relaxation, 11 runs (spin-polarised): from 34 s (20 atoms, 6×6×6 k-mesh, 7 steps) to 2.3 min (40 atoms, 96 k-points, 8 steps) on 16 vCPUs (AMD EPYC), summing to 12 min.", "r²SCAN+U single point with band energies, 4 runs (20 atoms, 500 k-points, spin-polarised): from 34 s (bands at 25 k-points) to 79 s (bands at 368 k-points) on 16 vCPUs (AMD EPYC), summing to 3.1 min.", "Together these used 10 vCPU-hours."]}}